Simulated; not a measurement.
{"formula": "Li3Ce3PaS8", "space_group": "R-3m", "property": "effective masses", "method": {"name": "r²SCAN without spin–orbit coupling or phonons, as the bare bands' conductivity masses, averaged over each edge's carriers at 300 K", "program": "The DFT code and BoltzTraP2 26.3.1", "known_error": "We have no test on magnets or on bands as narrow as its holes', whose masses depend strongly on the functional, and whose real carriers often hop as small polarons."}, "notes": ["A carrier's mass is the harmonic mean over directions.", "The distance to the next band is the least at one k-point, among the states within 0.1 eV of the edge.", "A density-of-states mass is that of one band with both spins which would hold as many carriers.", "The moments are held in their order, which a real crystal may have lost at 300 K. Another order, even of nearly the same energy, can halve or double a heavy mass.", "Values are capped at 50 mₑ. A heavier mass is only rough, and the interpolation's noise can make it far too light.", "In reality an actinide's 5f bands are much changed by spin–orbit coupling and by correlation, which are left out, so the figures for any edge that is made of them are only a rough guide.", "Coordinates of k are in the reciprocal axes of the conventional cell.", "The remaining notes are on the crystal's structure and ground state.", "Few compounds of Pa have been made, so a missing competing phase is likelier than usual.", "r²SCAN leaves the 4f electron of trivalent Ce at the Fermi level, which can make an insulator a metal. A partly filled 4f shell has several states in r²SCAN, and a calculation can end in one that is up to 0.1 eV per atom above the lowest.", "A partly filled 5f shell has several states in r²SCAN, and a calculation can end in one that is up to 0.1 eV per atom above the lowest, with another gap and another ranking of the magnetic orders.", "r²SCAN puts the filled 5f levels of protactinium too high and the empty ones too low, so the real gap may be much wider than r²SCAN's.", "The ground state's two gaps alone don't show whether spin–orbit coupling has inverted the bands.", "With spin–orbit coupling a gap in r²SCAN is usually too narrow, unless the bands are inverted, so it needn't be nearer the real one than the gap without.", "r²SCAN can choose the wrong magnetic order, or give one to a crystal that really has none."], "caution": "Some of these results are doubtful; see the notes after them.", "values": {"electron_mass_mₑ": 2.4, "electron_masses_by_direction_mₑ": {"in the ab plane": 3.4, "along c": 1.5}, "electron_density_of_states_mass_mₑ": 1.1, "effective_density_of_conduction_states_at_300_K_per_cm3": 2.9e+19, "conduction_bottom_at": "Γ", "distance_to_the_next_conduction_band_of_its_spin_eV": 0.05, "distance_to_the_conduction_bottom_of_the_other_spin_eV": 0.23, "hole_mass_mₑ": 21, "hole_masses_by_direction_mₑ": {"in the ab plane": 16, "along c": "over 50"}, "hole_density_of_states_mass_mₑ": 6.7, "effective_density_of_valence_states_at_300_K_per_cm3": 4.4e+20, "valence_top_at": "zone-boundary point k = (0, 0, 1.5)", "distance_to_the_next_valence_band_of_its_spin_eV": 0.35, "distance_to_the_valence_top_of_the_other_spin_eV": 2.31}, "structure": {"cell": {"a": 8.259, "c": 18.371}, "sites": [["Li", "9d", 0.5, 0, 0.5], ["Ce", "9e", 0.5, 0, 0], ["Pa", "3a", 0, 0, 0], ["S", "6c", 0, 0, 0.2491], ["S", "18h", 0.1586, 0.8414, 0.0823]], "relaxed_in": "r²SCAN", "starting_structure": "a calculated one from the Alexandria database"}, "ground_state": {"method": "r²SCAN", "program": "dft", "energy_above_hull_meV_per_atom": 59, "magnetic_order": "ferromagnetic", "kind_of_order_is_decided_in_this_method": false}, "notes_on_the_results": {"notes": ["Holes, whose edge lies at the zone-boundary point k = (0, 0, 1.5): 15.9 mₑ in the ab plane and 68 along c, with a harmonic mean of 21.4. Their density-of-states mass, that of one band with both spins which would hold as many carriers as all their valleys do, is 6.73 mₑ. At the edge's own wavevector, the next band of its spin lies 0.41 eV lower. Among the states within 0.1 eV of the edge, that vertical distance falls to about 0.35 eV. The other spin's edge lies about 2.31 eV lower.", "The gap of these bands, 0.31 eV, is well under HSE06's, 1.40, so their edges may be other states than the real ones, or have other shapes.", "The conduction band may be cerium's 4f, which r²SCAN misplaces.", "The remaining notes are on the crystal's structure and ground state.", "The ground state's moments on protactinium are the spins alone, without the orbital moments that spin–orbit coupling brings. The real moments on protactinium, and their order, may be quite different, or they may vanish.", "The magnetic order is undecided, since the runs disagree on how the lowest states rank."]}, "run_times": {"this_property": ["r²SCAN single point with band energies, 6 runs (15 atoms, 5×5×5 k-mesh, spin-polarised): from 2.7 min (bands at 63 k-points) to 13 min (bands at 48 k-points) on 16 vCPUs (Intel Xeon), summing to 28 min.", "BoltzTraP2, band interpolation and Boltzmann transport (15 atoms, 18 bands, 229 irreducible k-points): 6 s on 4 vCPUs (AMD EPYC).", "Together these used 7.5 vCPU-hours."]}}